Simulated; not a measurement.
{"series": "Loss of F from MFCl as a radical, in the gas", "what_changes": "the central atom, M", "about": "These values are gathered from the members' own records, and the series may have further members that aren't given here. A pair of members is compared in the methods that have both. The methods disagree on it if two put it in opposite orders, each by more than any stated margin, and it's otherwise too close to tell if one is within that margin. Signs are counted likewise. A percentage is null where the mean size is within the margin. Agreement between methods doesn't show that they're right.", "quantities": [{"quantity": "the reaction's enthalpy at 298 K, in kJ/mol", "methods_and_checks": ["Single points, in Gaussian bases, on PBE0-D3(BJ) structures, with shared vibrational and spin–orbit terms. CCSD(T) is in a triple-zeta basis, with MP2's correction to quadruple zeta. A member may never have been made. The check that follows covers only the members that are marked as within it. On 36 measured main-group bond enthalpies (nearly all to H, halogens or alkyls, and none of them to Ga or In), ωB97M-V is off by a mean of 10 kJ/mol (3.1%), and passes the marks that were set beforehand."], "members": [{"member": "MgFCl", "ωB97M-V": 580.6, "PBE0-D3(BJ)": 553.6, "r²SCAN-D4": 567.2, "ωB97M(2)": 561.9, "CCSD(T)": 579.9}, {"member": "ZnFCl", "note": "It's within the check.", "ωB97M-V": 502.6, "PBE0-D3(BJ)": 486.0, "r²SCAN-D4": 498.4, "ωB97M(2)": 502.1, "CCSD(T)": 511.4}, {"member": "SeFCl", "note": "It's within the check.", "ωB97M-V": 327.3, "PBE0-D3(BJ)": 320.3, "r²SCAN-D4": 328.6, "ωB97M(2)": 328.6, "CCSD(T)": 318.9}, {"member": "TeFCl", "note": "It's within the check. TeCl has a degenerate ground state, whose spin–orbit lowering (about 22 kJ/mol to first order) is treated only roughly, and may be missed in part or wholly. Every method shares that error.", "ωB97M-V": 341.3, "PBE0-D3(BJ)": 334.3, "r²SCAN-D4": 344.1, "ωB97M(2)": 343.4, "CCSD(T)": 336.4}], "agreement": {"margin": 4.0, "all methods": {"on_each_member's_sign": {"agree": 4, "disagree": 0}, "on_each_pair's_order": {"agree": 6, "disagree": 0}}, "PBE0-D3(BJ) against ωB97M-V": {"on_each_member's_sign": {"agree": 4, "disagree": 0}, "on_each_pair's_order": {"agree": 6, "disagree": 0}, "mean_difference": -14.4, "mean_absolute_difference_as_percent_of_the_mean_size": 3.3, "mean_absolute_difference_in_changes_between_members_as_percent_of_their_mean_size": 7.6}, "r²SCAN-D4 against ωB97M-V": {"on_each_member's_sign": {"agree": 4, "disagree": 0}, "on_each_pair's_order": {"agree": 6, "disagree": 0}, "mean_difference": -3.38, "mean_absolute_difference_as_percent_of_the_mean_size": 1.2, "mean_absolute_difference_in_changes_between_members_as_percent_of_their_mean_size": 5.9}, "ωB97M(2) against ωB97M-V": {"on_each_member's_sign": {"agree": 4, "disagree": 0}, "on_each_pair's_order": {"agree": 6, "disagree": 0}, "mean_difference": -3.95, "mean_absolute_difference_as_percent_of_the_mean_size": 1.3, "mean_absolute_difference_in_changes_between_members_as_percent_of_their_mean_size": 7.0}, "CCSD(T) against ωB97M-V": {"on_each_member's_sign": {"agree": 4, "disagree": 0}, "on_each_pair's_order": {"agree": 6, "disagree": 0}, "mean_difference": -1.3, "mean_absolute_difference_as_percent_of_the_mean_size": 1.3, "mean_absolute_difference_in_changes_between_members_as_percent_of_their_mean_size": 6.1}}}, {"quantity": "the length of the bond that breaks, in Å", "methods_and_checks": ["Relaxed in PBE0-D3(BJ), in the DFT code. On 33 measured gas-phase bond lengths, PBE0-D3(BJ) is off by a mean of 0.009 Å (0.5%), and passes the marks that were set beforehand."], "members": [{"member": "MgFCl", "PBE0-D3(BJ)": 1.746}, {"member": "ZnFCl", "PBE0-D3(BJ)": 1.726}, {"member": "SeFCl", "PBE0-D3(BJ)": 1.743}, {"member": "TeFCl", "PBE0-D3(BJ)": 1.899}]}]}